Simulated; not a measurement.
{"formula": "Hf3Ni2IrGa3", "space_group": "P-62m", "property": "plasma frequency and Fermi velocity", "method": {"name": "r²SCAN", "program": "The DFT code and BoltzTraP2 26.3.1", "known_error": "In our tests on 28 metals, its plasma frequencies missed the measured ones by 13% in the median and were mostly too high, most of all in the magnets Fe and FeSn, at 1.7 and 2.6 times the measured."}, "notes": ["BoltzTraP2 interpolated the bands from 140 irreducible k-points. The sums over the Fermi surface are at 300 K, without spin–orbit coupling. The plasma frequency is Drude's, unscreened. All electrons are taken to have one mean free path λ, which isn't calculated. Correlations that make electrons heavier are left out."], "values": {"plasma_frequency_eV": 2.94, "rms_fermi_velocity_1e5_m_per_s": 3.38, "resistivity_times_mean_free_path_1e-16_ohm_m2": 21.2, "lowest_plasma_frequency_eV": 1.41, "highest_plasma_frequency_eV": 4.69, "resistivity_times_mean_free_path_along_best_axis_1e-16_ohm_m2": 8.9, "resistivity_times_mean_free_path_along_worst_axis_1e-16_ohm_m2": 68.9}, "structure": {"cell": {"a": 6.949, "c": 3.406}, "sites": [["Hf", "3f", 0.3992, 0, 0], ["Ni", "2d", "1/3", "2/3", 0.5], ["Ir", "1a", 0, 0, 0], ["Ga", "3g", 0.7235, 0, 0.5]], "relaxed_in": "r²SCAN", "starting_structure": "a calculated one from the Open Quantum Materials Database"}, "ground_state": {"method": "r²SCAN", "program": "dft", "energy_above_hull_meV_per_atom": 58, "magnetic_order": "none"}, "notes_on_the_results": {"notes": ["The plasma frequency is 1.41 eV in the ab plane and 4.69 along c, with a root mean square of 2.94. On their own k-mesh, these sums have 0.46 states per eV and atom at the Fermi level.", "The resistivity times λ is 68.9 × 10⁻¹⁶ Ω m² in the ab plane and 8.90 along c, with a harmonic mean of 21.2."]}, "run_times": {"this_property": ["r²SCAN single point with band energies, 2 runs (9 atoms, 432 k-points): 38 s (bands at 64 k-points) and 45 s (bands at 140 k-points) on 4 vCPUs (AMD EPYC).", "r²SCAN single point with band energies (9 atoms, 432 k-points, bands at 320 k-points): 23 s on 16 vCPUs (AMD EPYC).", "BoltzTraP2, band interpolation and Boltzmann transport, 2 runs (9 atoms, 5 bands): 4 s (64 irreducible k-points) and 4 s (140 irreducible k-points) on 4 vCPUs (AMD EPYC).", "Together these used 12 vCPU-minutes."]}}